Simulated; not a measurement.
{"formula": "Ca2Ni3AlGe4", "space_group": "P-4m2", "property": "relaxed structure and formation energy", "method": {"name": "r²SCAN", "program": "dft", "known_error": "On alloys and other crystals with few anions or none in our tests, it missed measured formation enthalpies by 0.05 eV per atom and volumes by 1.5% on average. Its competing phases and elements may have used any of our builds. Put on one zero, their energies agreed within 0.13 meV per atom in nine of ten, but about one magnetic run in fifty ended in another state."}, "notes": ["A learned potential took the relaxation's first steps, and DFT finished it. No distortion of lower symmetry was looked for, except any that an order of spins or orbitals brings, so the crystal may be unstable against one.", "The hull is built from a list of measured and predicted phases of these elements, in the same method. Most of those were relaxed by a learned potential and then loosely by DFT, which in a few left the potential's cell as it was.", "In our tests the cohesive energies of 22 transition metals missed by 0.4 eV per atom on average, and a compound carries its elements' errors in proportion.", "The states at the Fermi level are averaged over about 0.1 eV.", "A label such as Ni1 counts that element's sites, in the structure's order.", "The formation energy is relative to fcc Ca, ferromagnetic fcc Ni, fcc Al and diamond Ge.", "Our list of phases has no other structure of this formula, so none was compared."], "structure": {"cell": {"a": 4.051, "c": 10.197}, "sites": [["Ca", "2g", 0, 0.5, 0.2586], ["Ni", "1a", 0, 0, 0], ["Ni", "2g", 0, 0.5, 0.6214], ["Al", "1b", 0.5, 0.5, 0], ["Ge", "1c", 0.5, 0.5, 0.5], ["Ge", "1d", 0, 0, 0.5], ["Ge", "2g", 0, 0.5, 0.8528]], "relaxed_in": "r²SCAN", "before_relaxation": {"source": "a calculated one from the Alexandria database", "space_group": "P-4m2", "cell": {"a": 4.076, "c": 10.353}, "sites": [["Ca", "2g", 0, 0.5, 0.2566], ["Ni", "1a", 0, 0, 0], ["Ni", "2g", 0, 0.5, 0.6236], ["Al", "1b", 0.5, 0.5, 0], ["Ge", "1c", 0.5, 0.5, 0.5], ["Ge", "1d", 0, 0, 0.5], ["Ge", "2g", 0, 0.5, 0.853]]}}, "values": {"formation_energy_eV_per_atom": -0.531, "energy_above_hull_meV_per_atom": 59, "cohesive_energy_eV_per_atom": 4.25, "band_gap_eV": 0.0, "states_at_fermi_level_per_eV_per_atom": 0.41, "unenhanced_sommerfeld_coefficient_mJ_per_K2_per_mol_of_atoms": 0.96, "density_g_per_cm3": 5.69, "volume_Å3_per_atom": 16.73, "magnetic_order": "none", "dimensions_of_bonding": 3, "is_polar": false, "nearest_neighbours_Å": {"Ni–Ge": 2.36, "Al–Ge": 2.52, "Ca–Ge": 3.08}, "neighbours": {"Ca": "8 Ge (4 at 3.08 and 4 at 3.19 Å), 6 Ni (4 at 3.11 and 2 at 3.32 Å) and 2 Al at 3.32 Å", "Ni1": "4 Ge at 2.52 Å, 4 Al at 2.86 Å and 4 Ca at 3.32 Å", "Ni2": "5 Ge (1 at 2.36 and 4 at 2.37 Å) and 4 Ca at 3.11 Å", "Al": "4 Ge at 2.52 Å, 4 Ni at 2.86 Å and 4 Ca at 3.32 Å", "Ge1 and Ge2": "4 Ni at 2.37 Å, 4 Ge at 2.86 Å and 4 Ca at 3.19 Å [distorted cuboctahedron]", "Ge3": "3 Ni (1 at 2.36 and 2 at 2.52 Å), 2 Al at 2.52 Å and 4 Ca at 3.08 Å"}, "shortest_distances_of_other_pairs_Å": {"Ni–Ni": 3.79}, "lowest_mixture_of_other_formulas": [{"formula": "CaNiGe2", "space_group": "Cmcm", "share_of_atoms": 0.8, "formation_energy_eV_per_atom": -0.57, "structure_is_from": "the Materials Project"}, {"formula": "NiAl", "space_group": "Pm-3m", "share_of_atoms": 0.2, "formation_energy_eV_per_atom": -0.676, "structure_is_from": "the Materials Project"}], "energy_above_that_mixture_meV_per_atom": 59}, "notes_on_the_results": {"notes": ["No lower state came from starting with parallel or opposed spins."]}, "run_times": {"relaxation_and_ground_state": ["The learned potential PET-OMat, first guess at the structure, which DFT may not use (10 atoms): 13 s on 4 vCPUs (AMD EPYC).", "r²SCAN single point, 10 runs: from 10 s (10 atoms, 196 k-points, light settings) to 60 s (20 atoms, 98 k-points, spin-polarised, light settings) on 4 vCPUs (AMD EPYC), summing to 4.1 min.", "r²SCAN single point (20 atoms, 128 k-points, spin-polarised, light settings): 23 s on 16 vCPUs (AMD EPYC).", "r²SCAN relaxation (10 atoms, 256 k-points, 5 steps): 10 s on 16 vCPUs (AMD EPYC).", "r²SCAN single point with band energies (10 atoms, 256 k-points, bands at 148 k-points): 16 s on 16 vCPUs (AMD EPYC).", "Together these used 30 vCPU-minutes."]}}